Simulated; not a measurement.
{"formula": "Ir3Sn7", "space_group": "Im-3m", "property": "surface energy and work function", "of": {"face": "(1 0 0)", "terminations": ["2 Sn, with IrSn4 at 0.82 Å beneath it as cut", "IrSn4, with Ir4Sn4 at 1.54 Å beneath it as cut"]}, "method": {"name": "r²SCAN on a slab", "program": "dft", "known_error": "In our r²SCAN tests, work functions were 0.2 eV too low on average and up to 0.7 (37 faces of 16 crystals), and five elements' mean surface energies within 21% of measurement; compounds' are untested."}, "notes": ["The surface stress is rough: in our test on one face of a metal, it went from 0.8 to 1.9 N/m with the mesh and the thickness.", "The cut breaks 36.0 Sn–Sn (2.78 to 3.61 Å) and 13.5 Ir–Sn (2.76 to 2.79 Å) bonds per nm², for the two new faces together.", "The slab's two sides differ, so its energy and stress are their means, and any pair of numbers is in the order of the terminations.", "The slab is bare and stoichiometric. A learned potential (PET-OMat) chose its cut and starting positions, from which r²SCAN relaxed it, with its middle held. A reconstruction may have been missed, and no other thickness was tried.", "The values leave out spin–orbit coupling.", "The remaining notes are on the crystal's structure and ground state.", "r²SCAN puts grey tin, the reference for Sn, about 0.1 eV per atom too far below white tin, the metal (against the real difference in Mehl et al., arXiv:2010.07168). So a metal's formation energy can be about 0.1 eV too high for each Sn atom, as our fit to measured intermetallics also finds, with a wide scatter. That changes its energy above the hull only where elemental Sn is a competing phase."], "values": {"mean_surface_energy_J_per_m2": 0.88, "work_function_eV": [4.54, 4.41], "mean_tensile_surface_stress_averaged_over_directions_N_per_m": 0.6, "outer_atoms_move_out_from_slab_middle_A": [{"Sn": 0.22}, {"Ir": -0.7, "Sn": 0.06}]}, "structure": {"cell": {"a": 9.428}, "sites": [["Ir", "12e", 0.342, 0, 0], ["Sn", "12d", 0.25, 0, 0.5], ["Sn", "16f", 0.1648, 0.1648, 0.1648]], "relaxed_in": "r²SCAN", "starting_structure": "a measured one from the Crystallography Open Database", "slab": {"atoms": 60, "thickness_A": 14.1, "surface_cell": {"a": 9.43, "b": 9.43, "gamma": 90.0}}}, "ground_state": {"method": "r²SCAN", "program": "dft", "energy_above_hull_meV_per_atom": 23, "magnetic_order": "none"}, "notes_on_the_results": {"notes": ["Another cut of this face gives 0.89 J/m², as the mean of its two sides.", "Another cut of this face gives 0.86 J/m².", "The remaining notes are on the crystal's structure and ground state.", "Spin–orbit coupling takes the ground state's density of states at the Fermi level from 0.09 to 0.18 per eV per atom."]}, "run_times": {"this_property": ["The learned potential PET-OMat, first guess at the structure, which DFT may not use (20 atoms): 10 s on 4 vCPUs (Intel Xeon).", "The learned potential PET-OMat, screening and relaxations of candidate slabs, 4 runs (at most 112 atoms): from 35 s (1 face) to 2.2 min (7 faces) on 16 vCPUs, summing to 4.4 min.", "r²SCAN relaxation in a fixed cell, 8 runs (cell with vacuum): from 60 s (40 atoms, 25 k-points, 7 steps) to 2.8 min (60 atoms, 15 k-points, 8 steps) on 16 vCPUs (AMD EPYC), summing to 14 min.", "r²SCAN single point, 12 runs: from 42 s (20 atoms, 504 k-points) to 3.0 min (20 atoms, 595 k-points) on 16 vCPUs (AMD EPYC), summing to 20 min.", "Together these used 10 vCPU-hours.", "These runs were for 8 cuts of its faces together."]}}